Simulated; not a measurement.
{"formula": "Tm2Pd2Pb", "space_group": "P4/mbm", "property": "plasma frequency and Fermi velocity", "method": {"name": "r²SCAN", "program": "Our DFT code and BoltzTraP2 26.3.1", "known_error": "In our tests on 28 metals, its plasma frequencies missed the measured ones by 13% in the median and were mostly too high, most of all in the magnets Fe and FeSn, at 1.7 and 2.6 times the measured."}, "notes": ["BoltzTraP2 interpolated the bands from 637 irreducible k-points. The sums over the Fermi surface are at 300 K, without spin–orbit coupling. The plasma frequency is Drude's, unscreened. All electrons are taken to have one mean free path λ, which isn't calculated. Correlations that make electrons heavier are left out.", "The remaining notes are on the crystal's structure and ground state.", "Tm is calculated as trivalent, with its 4f electrons held in the core, so their moment and levels are left out. Its PAW file is pslibrary's, regenerated with an added f projector that was set by agreement with VASP.", "The ground state's values with spin–orbit coupling are our DFT code's without it, plus the changes that VASP finds in r²SCAN, since our DFT code can't add it with our PAW files that hold 4f electrons in the core."], "caution": "The crystal's structure or ground state is in some doubt; see the notes after the results.", "values": {"plasma_frequency_eV": 4.52, "rms_fermi_velocity_1e5_m_per_s": 5.89, "resistivity_times_mean_free_path_1e-16_ohm_m2": 15.5, "lowest_plasma_frequency_eV": 3.84, "highest_plasma_frequency_eV": 5.63, "resistivity_times_mean_free_path_along_best_axis_1e-16_ohm_m2": 11.6, "resistivity_times_mean_free_path_along_worst_axis_1e-16_ohm_m2": 18.6}, "structure": {"cell": {"a": 7.768, "c": 3.555}, "sites": [["Tm", "4g", 0.1706, 0.6706, 0], ["Pd", "4h", 0.374, 0.874, 0.5], ["Pb", "2b", 0, 0, 0.5]], "relaxed_in": "r²SCAN", "starting_structure": "a measured one from the Crystallography Open Database"}, "ground_state": {"method": "r²SCAN", "program": "our DFT code", "energy_above_hull_meV_per_atom": 0, "magnetic_order_without_4f_moments": "none"}, "notes_on_the_results": {"notes": ["The plasma frequency is 3.84 eV in the ab plane and 5.63 along c, with a root mean square of 4.52. On their own k-mesh, these sums have 0.48 states per eV and atom at the Fermi level.", "The resistivity times λ is 18.6 × 10⁻¹⁶ Ω m² in the ab plane and 11.6 along c, with a harmonic mean of 15.5.", "The remaining notes are on the crystal's structure and ground state.", "Learned potentials relaxed some other structures of this formula and put them higher, and DFT didn't calculate them, so one may still be lower."]}, "run_times": {"this_property": ["Our DFT code, r²SCAN single point with band energies (10 atoms, 275 k-points, bands at 48 k-points): 24 s on 4 vCPUs (AMD EPYC).", "Our DFT code, r²SCAN single point with band energies, 6 runs (10 atoms, 275 k-points): from 11 s (bands at 110 k-points) to 23 s (bands at 637 k-points) on 16 vCPUs (AMD EPYC), summing to 1.7 min.", "BoltzTraP2, band interpolation and Boltzmann transport, 4 runs (10 atoms): from 5 s (8 bands, 48 irreducible k-points) to 12 s (9 bands, 637 irreducible k-points) on 4 vCPUs (Intel Xeon), summing to 29 s.", "Together these used 31 vCPU-minutes."]}}